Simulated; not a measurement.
{"formula": "Na3Tl2NbSe6", "space_group": "C2/m", "property": "electric field gradients and quadrupole couplings", "method": {"name": "r²SCAN+rVV10", "program": "dft", "known_error": "In our tests on 74 crystals, 83 quadrupole couplings of various elements lay typically 10% from the measured ones, and within 25% four times in five, though small ones can be far off."}, "notes": ["The gradients are for atoms at rest. Vzz is the tensor's principal value of largest size. A coupling is the size of eQVzz/h, for the isotope's tabulated quadrupole moment Q (Stone, IAEA, INDC(NDS)-0833, 2021). A site's number counts its element's sites in the structure's order.", "Spin–orbit coupling is left out, which can move the gradients at and beside Tl. In our tests it moved some heavy elements' by next to nothing, and Bi's in Bi₂Se₃ by over half.", "We haven't compared a gradient at Tl with measurement, so the known error doesn't cover it."], "caution": "Some of these results are doubtful; see the notes after them.", "values": {"sites": {"Na1": {"Vzz_1e21_V_per_m2": 0.89, "asymmetry": 0.38, "Vzz_axis": "towards a neighbouring Se", "isotope": "23Na", "quadrupole_coupling_size_MHz": 2.23, "highest_NQR_line_MHz": 1.14}, "Na2": {"Vzz_1e21_V_per_m2": -0.4, "asymmetry": 0.36, "Vzz_axis": "towards a neighbouring Se", "isotope": "23Na", "quadrupole_coupling_size_MHz": 1.0, "highest_NQR_line_MHz": 0.513}, "Tl": {"Vzz_1e21_V_per_m2": 1.4, "asymmetry": 0.32}, "Nb": {"Vzz_1e21_V_per_m2": -1.46, "asymmetry": 0.51, "isotope": "93Nb", "quadrupole_coupling_size_MHz": 11.3, "highest_NQR_line_MHz": 1.85}, "Se1": {"Vzz_1e21_V_per_m2": -10.0, "asymmetry": 0.39}, "Se2": {"Vzz_1e21_V_per_m2": -7.62, "asymmetry": 0.44}}}, "structure": {"cell": {"a": 7.131, "b": 12.329, "c": 7.101, "beta": 109.89}, "sites": [["Na", "2a", 0, 0, 0], ["Na", "4g", 0, 0.3218, 0], ["Tl", "4h", 0, 0.1649, 0.5], ["Nb", "2d", 0, 0.5, 0.5], ["Se", "4i", 0.28, 0, 0.727], ["Se", "8j", 0.2251, 0.3498, 0.7272]], "relaxed_in": "r²SCAN+rVV10", "starting_structure": "a calculated one from the Alexandria database"}, "ground_state": {"method": "r²SCAN+rVV10", "program": "dft", "energy_above_hull_meV_per_atom": 23, "magnetic_order": "none"}, "notes_on_the_results": {"notes": ["At Tl, Nb, Se1 and Se2, a coarser mesh of k-points may change the gradient by up to a quarter, or by 0.04 × 10²¹ V/m² where it is small."]}, "run_times": {"this_property": ["r²SCAN+rVV10 single point with electric field gradients, 2 runs (12 atoms): 33 s (288 k-points) and 38 s (9×9×9 k-mesh) on 16 vCPUs (Intel Xeon)."]}}